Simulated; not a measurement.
{"formula": "Ba2VO4", "space_group": "I4/mmm", "property": "band gap", "method": {"name": "HSE06, without phonons or spin–orbit coupling", "program": "dft", "known_error": "In our tests on seven magnetic oxides of Ti or V, HSE06's gap was 0.9 to 2.2 eV wider than the measured one."}, "notes": ["Whether the gap is direct is judged in the zone of the magnetic cell, which is twice as large as the crystal's primitive cell and folds its bands.", "Excitations within a partly filled d shell can absorb light far below this gap.", "The remaining notes are on the crystal's structure and ground state.", "r²SCAN+U can choose the wrong magnetic order, or give one to a crystal that really has none.", "A U can give moments to a compound with one d electron that really has none, as it does the metal SrVO₃, and VO₂, whose ions really pair."], "caution": "The crystal's structure or ground state is in some doubt; see the notes after the results.", "values": {"band_gap_eV": 2.69, "gap_type": "indirect", "least_direct_gap_eV": 2.85, "sizes_of_the_largest_moments_within_atomic_spheres_μB": {"V": 0.78}}, "structure": {"cell": {"a": 4.037, "c": 13.047}, "sites": [["Ba", "4e", 0, 0, 0.3596], ["V", "2a", 0, 0, 0], ["O", "4c", 0, 0.5, 0], ["O", "4e", 0, 0, 0.1441]], "relaxed_in": "r²SCAN+U (U = 1 eV on V)", "starting_structure": "a calculated one from the Alexandria database"}, "ground_state": {"method": "r²SCAN+U", "program": "dft", "energy_above_hull_meV_per_atom": 21, "band_gap_eV": 1.18, "magnetic_order": "antiferromagnetic"}, "notes_on_the_results": {"notes": ["The remaining notes are on the crystal's structure and ground state.", "The crystal lies 21 meV per atom above another structure of this formula, one from the Materials Project in space group P2_1/c.", "The lowest calculated mixture of competing phases rests on the fitted energy of V, with which that metal's compounds are usually off by 0.1 eV for each of its atoms, and seldom by over 0.3. Alloys and other metal-rich compounds of V are left out in r²SCAN+U, and one of them might lower the mixture."]}, "run_times": {"this_property": ["HSE06 single point with band energies (14 atoms, 36 k-points, bands at 6 k-points, spin-polarised): 26 s on 16 vCPUs (AMD EPYC)."]}}